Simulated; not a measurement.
{"material": "amorphous Er₀.₉Si₀.₁O₁.₁₃N₀.₂₈ on GaN", "family": "amorphous insulators on GaN and silicon carbide", "design": {"channel": "GaN", "host": "Er", "guest": "Si", "share": 0.1, "nitrogen": 0.2}, "what": "one cell of amorphous Er₀.₉Si₀.₁O₁.₁₃N₀.₂₈", "formula": "Er38N12O47Si4", "method": "Quenched from the melt with the learned potential PET-MAD, which also gave the vibrations, and relaxed with its cell in r²SCAN (our DFT code). The gap with vibrations is from one snapshot, so its difference from the gap at rest is noisy. A gap is at Γ. It passes over one filled level for every 20 anions, and up to as many empty ones that are spread over fewer than ten atoms. The optical permittivity is from r²SCAN in VASP.", "check_against_measurements": {"summary": "Barriers for holes were compared with 18 photoemission values from three groups, mostly of simple oxides on GaN. A change of insulator within one group's values was 0.63 eV off, against 1.03 eV for predicting no change, but among the metal oxides alone it was hardly better than predicting no change. Barriers for electrons failed the same check (1.6 eV off, no better than no change), and oxynitrides, the interface's own dipole and the other properties are unchecked.", "properties": {"barrier for holes": {"bar": "missed, with an error in a change of 0.63 eV, where 0.5 was allowed and predicting no change gives 1.03", "least_change_taken_as_resolved": "0.65 eV"}}, "failed": {"barrier for electrons": "an error in a change of 1.63 eV, against a bar of 0.50 and 1.60 for predicting no change"}}, "known_limit": "Against 12 measured cases on GaN and SiC, ten of this method's conduction edges were within about 0.8 eV, as often high as low. MgO's was about 3 eV too low, and that of an oxide of Al and Ti 1.5 eV too high. So a change in the barrier for electrons between insulators was no better than predicting none. Where our DFT code holds a lanthanide's 4f shell in the core, it uses pslibrary's PAW files with an added f projector. That projector was set by agreement with VASP, so a repeat in VASP isn't wholly independent.", "caveats": ["The learned potential treated Er as Y. DFT has Er with its 4f shell in the core, so the edges leave out any 4f levels.", "By our own rule, a cell is partly crystallised if its cations' strongest Bragg peak is over half a perfect crystal's. Glassy ones have 0.15 to 0.4 of it, and some lie between.", "The hybrid's gaps of these glasses can miss those of real films by about 2 eV either way. Silica's is 9.9 eV against a measured 8.9 (Afanas'ev and Stesmans, 2000), and MgO's barriers on GaN are 2.3 eV for holes and 0.1 for electrons, against a measured 1.2 and 2.8 (Supardan and colleagues, 2019)."], "quench_ps": 13.8, "partly_crystallised": false, "density_g_cm3": 8.558, "optical_permittivity_zz": 4.221, "gap_ev": {"r2scan": 2.757, "hse06": 3.527, "dielectric_dependent_pbe0": 4.149, "dielectric_dependent_pbe0_with_vibrations": 3.938}, "cations": {"Er": {"anions_around": 6.132, "median_bond_angstrom": 2.282}, "Si": {"anions_around": 4.0, "median_bond_angstrom": 1.675}}, "largest_force_left_ev_angstrom": 0.044, "structure_from_learned_potential": {"lattice_angstrom": [[11.457, 0.0, 0.0], [0.0, 11.457, 0.0], [0.0, 0.0, 11.457]], "sites_fractional": [["O", 0.4825, 0.4832, 0.9399], ["Er", 0.3954, 0.791, 0.3127], ["Er", 0.5377, 0.3215, 0.3027], ["O", 0.7856, 0.6293, 0.2725], ["Er", 0.7372, 0.1651, 0.4471], ["O", 0.3561, 0.6347, 0.4259], ["O", 0.6543, 0.0964, 0.6092], ["Er", 0.8513, 0.2726, 0.8821], ["O", 0.9616, 0.3452, 0.7372], ["O", 0.479, 0.7194, 0.9067], ["Er", 0.2878, 0.9262, 0.0442], ["O", 0.2778, 0.7517, 0.682], ["O", 0.8324, 0.4705, 0.1099], ["O", 0.7229, 0.6612, 0.5101], ["Er", 0.0957, 0.7614, 0.2112], ["Er", 0.9135, 0.5328, 0.7134], ["O", 0.7209, 0.4229, 0.8582], ["O", 0.9369, 0.6818, 0.1061], ["Er", 0.3648, 0.3192, 0.0752], ["O", 0.1948, 0.3658, 0.1515], ["N", 0.5613, 0.0972, 0.3591], ["Er", 0.9687, 0.8168, 0.5974], ["N", 0.783, 0.6846, 0.7421], ["Si", 0.811, 0.6121, 0.134], ["N", 0.7558, 0.9232, 0.9547], ["O", 0.3048, 0.1246, 0.122], ["O", 0.0485, 0.0163, 0.0236], ["O", 0.232, 0.444, 0.6652], ["O", 0.226, 0.5229, 0.9186], ["O", 0.7673, 0.981, 0.2727], ["Er", 0.0708, 0.5042, 0.0515], ["Er", 0.2796, 0.4725, 0.2975], ["Er", 0.7864, 0.7965, 0.3681], ["N", 0.2502, 0.9482, 0.8459], ["O", 0.0578, 0.9749, 0.6252], ["O", 0.2245, 0.9015, 0.2387], ["O", 0.5817, 0.4793, 0.3937], ["Er", 0.7703, 0.4721, 0.412], ["O", 0.667, 0.1782, 0.8374], ["Er", 0.3811, 0.43, 0.7832], ["Si", 0.6183, 0.9809, 0.2823], ["O", 0.0796, 0.3206, 0.5042], ["N", 0.5882, 0.8491, 0.3492], ["O", 0.9005, 0.1118, 0.7764], ["Er", 0.0026, 0.1818, 0.6175], ["Er", 0.8674, 0.0144, 0.0964], ["N", 0.2016, 0.1013, 0.4606], ["Er", 0.2704, 0.2725, 0.5387], ["Er", 0.2183, 0.607, 0.5694], ["Er", 0.5264, 0.604, 0.5209], ["O", 0.9281, 0.4995, 0.5244], ["Er", 0.1311, 0.3494, 0.8257], ["Er", 0.3414, 0.093, 0.3226], ["O", 0.9944, 0.8333, 0.812], ["Er", 0.6069, 0.1155, 0.0096], ["O", 0.3704, 0.9251, 0.4393], ["O", 0.791, 0.182, 0.0557], ["Er", 0.7416, 0.0152, 0.7632], ["Er", 0.5427, 0.9574, 0.526], ["O", 0.3052, 0.2802, 0.9033], ["N", 0.529, 0.4953, 0.6788], ["O", 0.4162, 0.7871, 0.123], ["N", 0.5683, 0.7775, 0.653], ["Er", 0.1444, 0.7142, 0.8357], ["Er", 0.8809, 0.2984, 0.1903], ["O", 0.1669, 0.1775, 0.7303], ["O", 0.7787, 0.8689, 0.5825], ["Er", 0.589, 0.8238, 0.0323], ["O", 0.1348, 0.5227, 0.4191], ["Er", 0.4198, 0.8446, 0.7776], ["Er", 0.6394, 0.4443, 0.0347], ["Er", 0.04, 0.0237, 0.3744], ["Er", 0.6094, 0.6017, 0.8161], ["Er", 0.6143, 0.3001, 0.6863], ["Er", 0.0679, 0.0061, 0.8312], ["O", 0.9552, 0.4119, 0.3237], ["O", 0.9936, 0.5868, 0.8842], ["N", 0.7046, 0.6512, 0.036], ["Si", 0.026, 0.4357, 0.4438], ["Er", 0.3555, 0.6195, 0.0404], ["O", 0.5531, 0.2791, 0.1013], ["N", 0.9864, 0.8293, 0.3873], ["Er", 0.8598, 0.748, 0.9167], ["N", 0.0185, 0.3164, 0.9875], ["N", 0.3559, 0.2947, 0.3637], ["O", 0.0557, 0.6561, 0.6547], ["O", 0.7342, 0.3048, 0.3048], ["Er", 0.2459, 0.9576, 0.5824], ["O", 0.9864, 0.1379, 0.2215], ["O", 0.7355, 0.3277, 0.5475], ["O", 0.1969, 0.606, 0.183], ["O", 0.5747, 0.9844, 0.1464], ["Er", 0.3529, 0.1171, 0.8063], ["O", 0.9089, 0.1069, 0.4753], ["O", 0.4816, 0.9905, 0.92], ["Er", 0.1202, 0.1866, 0.0957], ["Si", 0.711, 0.7479, 0.6289], ["O", 0.4273, 0.4816, 0.1707], ["O", 0.4206, 0.2624, 0.6846], ["O", 0.4127, 0.0031, 0.6611], ["O", 0.1873, 0.7624, 0.0174]]}, "structure_after_r2scan": {"lattice_angstrom": [[11.469, -0.0, 0.074], [-0.0, 11.005, 0.034], [0.074, 0.034, 11.359]], "sites_fractional": [["O", 0.4849, 0.4739, 0.942], ["Er", 0.3957, 0.7864, 0.3121], ["Er", 0.5371, 0.319, 0.3026], ["O", 0.7838, 0.628, 0.2734], ["Er", 0.7371, 0.1641, 0.4501], ["O", 0.3575, 0.63, 0.4256], ["O", 0.6506, 0.0973, 0.6111], ["Er", 0.8557, 0.2733, 0.8814], ["O", 0.9669, 0.3462, 0.7376], ["O", 0.4791, 0.7162, 0.9063], ["Er", 0.2919, 0.926, 0.0446], ["O", 0.2827, 0.7498, 0.6809], ["O", 0.8365, 0.4681, 0.1053], ["O", 0.7213, 0.6595, 0.5096], ["Er", 0.0974, 0.7641, 0.2076], ["Er", 0.9156, 0.535, 0.7151], ["O", 0.7252, 0.4252, 0.8551], ["O", 0.9346, 0.6897, 0.1056], ["Er", 0.3667, 0.3155, 0.0744], ["O", 0.1963, 0.3638, 0.15], ["N", 0.561, 0.0992, 0.3621], ["Er", 0.9675, 0.8162, 0.5936], ["N", 0.7843, 0.6889, 0.7422], ["Si", 0.8104, 0.6133, 0.1339], ["N", 0.7488, 0.9282, 0.9553], ["O", 0.3035, 0.1233, 0.1229], ["O", 0.0443, 0.0132, 0.0226], ["O", 0.2386, 0.4428, 0.664], ["O", 0.226, 0.5262, 0.915], ["O", 0.7634, 0.9781, 0.2679], ["Er", 0.0718, 0.5065, 0.0491], ["Er", 0.2756, 0.4688, 0.2972], ["Er", 0.7867, 0.7972, 0.3696], ["N", 0.2455, 0.9399, 0.8436], ["O", 0.0581, 0.9748, 0.6244], ["O", 0.2282, 0.9027, 0.2388], ["O", 0.5829, 0.4773, 0.3966], ["Er", 0.7695, 0.4724, 0.4152], ["O", 0.6713, 0.1782, 0.8371], ["Er", 0.3835, 0.4311, 0.7835], ["Si", 0.6146, 0.9787, 0.2828], ["O", 0.0845, 0.3272, 0.5066], ["N", 0.5851, 0.8421, 0.352], ["O", 0.9008, 0.1112, 0.7738], ["Er", 0.0056, 0.1828, 0.6166], ["Er", 0.8672, 0.0134, 0.0963], ["N", 0.1995, 0.1011, 0.4613], ["Er", 0.2723, 0.2705, 0.5422], ["Er", 0.2195, 0.6068, 0.5686], ["Er", 0.5266, 0.6065, 0.5196], ["O", 0.9255, 0.5072, 0.5258], ["Er", 0.1341, 0.3528, 0.8244], ["Er", 0.3376, 0.0895, 0.3234], ["O", 0.9914, 0.8372, 0.8125], ["Er", 0.6108, 0.1099, 0.007], ["O", 0.3672, 0.9207, 0.441], ["O", 0.7912, 0.185, 0.0557], ["Er", 0.7433, 0.0135, 0.7607], ["Er", 0.537, 0.959, 0.5261], ["O", 0.3018, 0.2799, 0.9046], ["N", 0.5315, 0.4971, 0.6792], ["O", 0.4144, 0.7846, 0.1215], ["N", 0.5703, 0.7844, 0.6533], ["Er", 0.1462, 0.7228, 0.8351], ["Er", 0.8801, 0.2977, 0.1937], ["O", 0.1691, 0.1766, 0.7287], ["O", 0.7822, 0.8735, 0.576], ["Er", 0.5863, 0.8187, 0.0332], ["O", 0.1321, 0.5357, 0.4154], ["Er", 0.42, 0.8436, 0.7772], ["Er", 0.6446, 0.4383, 0.0306], ["Er", 0.0406, 0.0255, 0.376], ["Er", 0.6119, 0.6009, 0.8155], ["Er", 0.6154, 0.2983, 0.6879], ["Er", 0.0679, 0.0105, 0.8315], ["O", 0.9543, 0.4129, 0.3251], ["O", 0.9938, 0.589, 0.8852], ["N", 0.703, 0.6496, 0.0364], ["Si", 0.0251, 0.4435, 0.4438], ["Er", 0.3528, 0.6166, 0.0409], ["O", 0.5532, 0.2748, 0.1031], ["N", 0.9858, 0.8287, 0.3871], ["Er", 0.86, 0.7493, 0.9164], ["N", 0.0214, 0.3151, 0.9856], ["N", 0.3561, 0.2924, 0.3671], ["O", 0.06, 0.6575, 0.6574], ["O", 0.7339, 0.3039, 0.3066], ["Er", 0.2445, 0.9535, 0.5845], ["O", 0.9862, 0.1343, 0.2206], ["O", 0.7389, 0.3279, 0.5506], ["O", 0.1961, 0.6051, 0.1815], ["O", 0.5674, 0.9819, 0.1479], ["Er", 0.3497, 0.1157, 0.8075], ["O", 0.9097, 0.1123, 0.4747], ["O", 0.4731, 0.9927, 0.9214], ["Er", 0.1204, 0.1851, 0.096], ["Si", 0.7117, 0.7508, 0.6273], ["O", 0.4218, 0.4823, 0.1732], ["O", 0.4234, 0.262, 0.689], ["O", 0.4074, 0.0058, 0.6587], ["O", 0.1858, 0.7627, 0.0194]]}, "run_times": ["r²SCAN and HSE06 on the channel's crystal in our DFT code (4 atoms): 11 s on 16 vCPUs (Intel Xeon).", "melt, quench and vibrations of the glass with PET-MAD, 6 runs (101 atoms): 1,414 to 2,026 s each on 4 vCPUs (AMD EPYC).", "r²SCAN relaxation of the glass in our DFT code, 6 runs (101 atoms): 133 to 715 s each on 16 vCPUs (AMD EPYC, Intel Xeon).", "levels of the glass in our DFT code, once with HSE06 and twice with dielectric-dependent PBE0, 6 runs (101 atoms): 257 to 422 s each on 16 vCPUs (AMD EPYC, Intel Xeon).", "melt and quench of the insulator on the channel with PET-MAD, 10 runs (282 atoms): 724 to 2,826 s each on 16 vCPUs (AMD EPYC, Intel Xeon).", "r²SCAN relaxation of the stack in our DFT code, 10 runs (372 atoms): 563 to 1,812 s each on 16 vCPUs (AMD EPYC, Intel Xeon)."]}